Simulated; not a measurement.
{"formula": "La2Ga3", "space_group": "Cmce", "property": "optical response and colour of a metal", "method": {"name": "r²SCAN", "program": "dft", "known_error": "In our tests on 21 metals, its reflectance near 633 nm missed the measured one by 4 percentage points in the median, but by 19 to 28 in copper, TiN and AuAl₂, and in an earlier test by 38 in VN."}, "notes": ["The spectrum is that of independent particles, without local fields or spin–orbit coupling. The free electrons' damping isn't calculated, but taken as 0.1 eV. The transitions between bands are smeared by 0.1 eV, and their lifetimes, which would smooth peaks and dips, are left out.", "A reflectance is a flat surface's at normal incidence, and the colour is that of its mirror reflection in daylight. They and ε are means over polarisations. The film is free-standing and has that mean ε, and the sunlight is AM1.5G. The sphere is far smaller than the wavelength, and a value for a range is a mean over photon energy.", "r²SCAN misplaces the f levels of La, so the transitions from or to them are unreliable.", "The lowest plasmon is taken as the first energy at which ε₁ rises through zero with an ε₂ under 2, or under 5 if that zero is sharp. The strongest peak of energy loss can lie far higher. Over 8 eV ε₁ often grazes zero, so the plasmon can be many eV wide, and another zero could have counted. Its energy hasn't been tested against measurement."], "structure": {"cell": {"a": 5.785, "b": 10.651, "c": 7.949}, "sites": [["La", "8f", 0, 0.1551, 0.4002], ["Ga", "4a", 0, 0, 0], ["Ga", "8e", 0.25, 0.4008, 0.25]], "relaxed_in": "r²SCAN", "starting_structure": "a guess, made by putting other elements into a known structure and scaling its cell"}, "values": {"unscreened_plasma_energy_of_free_electrons_eV": 3.31, "least_unscreened_plasma_energy_over_polarisations_eV": 1.89, "polarisation_of_plasmon_and_onset": "along a", "lowest_plasmon_eV": 12.66, "interband_onset_eV": null, "reflectance_percent": {"450 nm": 57, "550 nm": 61, "633 nm": 58, "650 nm": 58}, "permittivity_at_633_nm": {"ε1": 2.8, "ε2": 28}, "interband_ε2": {"0.5 eV": 51, "0.75 eV": 31, "1 eV": 26, "1.25 eV": 27, "1.5 eV": 28, "2 eV": 28, "3 eV": 13, "5 eV": 8.8}, "colour_CIELAB": {"L*": 82, "a*": -3, "b*": 3, "C*": 4}, "sunlight_absorbed_by_an_opaque_piece_percent": 42, "daylight_through_a_10_nm_film_percent": 17, "width_of_hyperbolic_range_eV": 0.0, "absorption_of_a_small_sphere_in_water_um2_per_um3": {"400 to 700 nm": 14, "700 to 1350 nm": 4.5}, "mean_interband_ε2_from_800_to_2500_nm": 30}, "ground_state": {"method": "r²SCAN", "program": "dft", "energy_above_hull_meV_per_atom": 100, "magnetic_order": "none"}, "notes_on_the_results": {"notes": ["The free electrons' plasma energy is 3.31 eV (4.3 along a, 1.9 along b and 3.3 along c). The plasmon is given for light polarised along a, where the crystal conducts best. That polarisation's ε₁ first rises through zero at 1.22 eV, but with an ε₂ of 25 that is too damped to count as a plasmon. The lowest zero that is sharp, or has little loss, is the plasmon at 12.66 eV.", "For light polarised along a, the ε₂ of the transitions between bands is already over 1 at 0.3 eV, the lowest energy that is looked at, so no onset is given. A clear window, in which it stays under 1 just above the plasmon, is looked for only where the plasmon lies under 5 eV.", "At 633 nm, by axis, ε is −3.1 + 28i along a, 7.8 + 28i along b and 3.7 + 30i along c. Depending on the polarisation, it reflects 61% along a, 56% along b and 58% along c, a contrast of 5 points.", "The absorption of a small sphere of it in water has no strong, clear peak between 0.5 and 5 eV, but rises to 60 μm² per μm³ by 5 eV. The sphere's plasmon needs ε₁ near −3.5 and a small ε₂.", "From 0.43 eV to 1.21 eV, ε₁ is negative for one polarisation and positive for another, and that is the widest of several such stretches. But to count as hyperbolic it has to be larger in size than ε₂ in both, and no such range is 0.05 eV wide. Within that stretch it comes nearest at 0.66 eV, where ε is −30 + 55i along a, 18 + 24i along b and −27 + 36i along c.", "The remaining notes are on the crystal's structure and ground state.", "Another structure of this formula, one from Alexandria in space group Cmcm, lies 100 meV per atom below the crystal."]}, "run_times": {"this_property": ["r²SCAN single point with independent-particle optics (10 atoms, 240 k-points, 120-point k-mesh for the optics, 179 bands, k·p interpolation between the k-points): 3.4 min on 4 vCPUs (Intel Xeon)."]}}